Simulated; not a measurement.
{"formula": "SnGe3O8", "space_group": "Immm", "property": "effective masses", "method": {"name": "r²SCAN without spin–orbit coupling or phonons, as the bare bands' conductivity masses, averaged over each edge's carriers at 300 K", "program": "The DFT code and BoltzTraP2 26.3.1", "known_error": "In our tests against HSE06 with spin–orbit coupling, r²SCAN's mean masses were 8% off for the electrons of 12 semiconductors and 13% off for the holes of nine, which were mostly too light."}, "notes": ["A carrier's mass is the harmonic mean over directions.", "The distance to the next band is the least at one k-point, among the states within 0.1 eV of the edge.", "The remaining notes are on the crystal's structure and ground state.", "The gap of an oxide of Zn, Cd, In or tetravalent Sn in r²SCAN is often half the real one."], "values": {"electron_mass_mₑ": 0.25, "electron_masses_by_direction_mₑ": {"along a": 0.22, "along b": 0.26, "along c": 0.28}, "electron_density_of_states_mass_mₑ": 0.25, "effective_density_of_conduction_states_at_300_K_per_cm3": 3.1e+18, "conduction_bottom_at": "Γ", "distance_to_the_next_conduction_band_eV": 3.05, "hole_mass_mₑ": 1.5, "hole_masses_by_direction_mₑ": {"along c": 1.3, "along b": 1.3, "along a": 1.9}, "hole_density_of_states_mass_mₑ": 1.4, "effective_density_of_valence_states_at_300_K_per_cm3": 4.3e+19, "valence_top_at": "Γ", "distance_to_the_next_valence_band_eV": 0.61}, "structure": {"cell": {"a": 5.914, "b": 6.322, "c": 6.424}, "sites": [["Sn", "2a", 0, 0, 0], ["Ge", "2b", 0, 0.5, 0.5], ["Ge", "4f", 0.2527, 0.5, 0], ["O", "4i", 0, 0, 0.3144], ["O", "4j", 0.5, 0, 0.3107], ["O", "8n", 0.2667, 0.1998, 0]], "relaxed_in": "r²SCAN", "starting_structure": "an ordered model of a disordered alloy, made by putting other elements into a structure from the Materials Project or the Crystallography Open Database and relaxing it with the learned potential PET-OMat"}, "ground_state": {"method": "r²SCAN", "program": "dft", "energy_above_hull_meV_per_atom": 42, "magnetic_order": "none"}, "run_times": {"this_property": ["r²SCAN single point with band energies, 4 runs (12 atoms, 72 k-points): from 9 s (bands at 89 k-points) to 11 s (bands at 124 k-points) on 4 vCPUs (AMD EPYC), summing to 39 s.", "r²SCAN single point with band energies, 2 runs (12 atoms, 72 k-points, bands at 320 k-points): 7 to 8 s each on 16 vCPUs (AMD EPYC).", "BoltzTraP2, band interpolation and Boltzmann transport (12 atoms, 2 bands, 339 irreducible k-points): 18 s on 4 vCPUs (Intel Xeon).", "Together these used 7.8 vCPU-minutes."]}}